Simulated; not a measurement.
{"material": "amorphous Ho₀.₇Ta₀.₃O₁.₈ on GaN", "family": "amorphous insulators on GaN and silicon carbide", "design": {"channel": "GaN", "host": "Ho", "guest": "Ta", "share": 0.3, "nitrogen": 0}, "what": "one cell of amorphous Ho₀.₇Ta₀.₃O₁.₈", "formula": "Ho24Ta10O61", "method": "Quenched from the melt with the learned potential PET-MAD, which also gave the vibrations, and relaxed with its cell in r²SCAN (our DFT code). The gap with vibrations is from one snapshot, so its difference from the gap at rest is noisy. A gap is at Γ. It passes over one filled level for every 20 anions, and up to as many empty ones that are spread over fewer than ten atoms. The optical permittivity is from r²SCAN in VASP.", "check_against_measurements": {"summary": "Barriers for holes were compared with 18 photoemission values from three groups, mostly of simple oxides on GaN. A change of insulator within one group's values was 0.63 eV off, against 1.03 eV for predicting no change, but among the metal oxides alone it was hardly better than predicting no change. Barriers for electrons failed the same check (1.6 eV off, no better than no change), and oxynitrides, the interface's own dipole and the other properties are unchecked.", "properties": {"barrier for holes": {"bar": "missed, with an error in a change of 0.63 eV, where 0.5 was allowed and predicting no change gives 1.03", "least_change_taken_as_resolved": "0.65 eV"}}, "failed": {"barrier for electrons": "an error in a change of 1.63 eV, against a bar of 0.50 and 1.60 for predicting no change"}}, "known_limit": "Against 12 measured cases on GaN and SiC, ten of this method's conduction edges were within about 0.8 eV, as often high as low. MgO's was about 3 eV too low, and that of an oxide of Al and Ti 1.5 eV too high. So a change in the barrier for electrons between insulators was no better than predicting none. Where our DFT code holds a lanthanide's 4f shell in the core, it uses pslibrary's PAW files with an added f projector. That projector was set by agreement with VASP, so a repeat in VASP isn't wholly independent.", "caveats": ["The learned potential treated Ho as Y. DFT has Ho with its 4f shell in the core, so the edges leave out any 4f levels.", "By our own rule, a cell is partly crystallised if its cations' strongest Bragg peak is over half a perfect crystal's. Glassy ones have 0.15 to 0.4 of it, and some lie between.", "The hybrid's gaps of these glasses can miss those of real films by about 2 eV either way. Silica's is 9.9 eV against a measured 8.9 (Afanas'ev and Stesmans, 2000), and MgO's barriers on GaN are 2.3 eV for holes and 0.1 for electrons, against a measured 1.2 and 2.8 (Supardan and colleagues, 2019)."], "quench_ps": 13.8, "partly_crystallised": false, "density_g_cm3": 8.637, "optical_permittivity_zz": 3.999, "gap_ev": {"r2scan": 4.287, "hse06": 5.349, "dielectric_dependent_pbe0": 6.113, "dielectric_dependent_pbe0_with_vibrations": 6.124}, "cations": {"Ho": {"anions_around": 6.917, "median_bond_angstrom": 2.306}, "Ta": {"anions_around": 5.8, "median_bond_angstrom": 1.979}}, "largest_force_left_ev_angstrom": 0.028, "structure_from_learned_potential": {"lattice_angstrom": [[10.939, 0.0, 0.0], [0.0, 10.939, 0.0], [0.0, 0.0, 10.939]], "sites_fractional": [["O", 0.5822, 0.887, 0.0982], ["Ho", 0.2452, 0.0531, 0.7991], ["O", 0.2967, 0.1885, 0.9499], ["O", 0.9627, 0.3796, 0.8488], ["Ta", 0.3966, 0.237, 0.0867], ["O", 0.1121, 0.5542, 0.16], ["O", 0.7649, 0.1461, 0.8909], ["O", 0.4156, 0.1578, 0.7306], ["Ho", 0.0969, 0.2591, 0.0069], ["O", 0.968, 0.7806, 0.1891], ["Ho", 0.2167, 0.073, 0.2839], ["Ho", 0.0821, 0.2023, 0.538], ["Ho", 0.3329, 0.3766, 0.357], ["O", 0.7894, 0.2249, 0.388], ["O", 0.914, 0.6427, 0.6816], ["Ho", 0.5781, 0.5927, 0.2137], ["O", 0.2458, 0.266, 0.181], ["Ho", 0.7246, 0.8119, 0.9818], ["Ta", 0.8163, 0.7871, 0.6603], ["O", 0.7984, 0.9547, 0.284], ["O", 0.6546, 0.147, 0.6489], ["O", 0.1596, 0.0337, 0.6088], ["O", 0.1925, 0.5285, 0.4058], ["O", 0.1288, 0.9164, 0.9023], ["Ho", 0.2648, 0.571, 0.0321], ["O", 0.4176, 0.6618, 0.1249], ["Ta", 0.2697, 0.602, 0.5425], ["Ta", 0.0938, 0.4141, 0.7467], ["Ho", 0.454, 0.1351, 0.5341], ["O", 0.2691, 0.8505, 0.6962], ["O", 0.5824, 0.0142, 0.4242], ["O", 0.7361, 0.4374, 0.6414], ["O", 0.4924, 0.2544, 0.2422], ["Ho", 0.5775, 0.0336, 0.2249], ["Ho", 0.5078, 0.8221, 0.4852], ["O", 0.0427, 0.1604, 0.3523], ["Ho", 0.906, 0.1172, 0.224], ["O", 0.3108, 0.7113, 0.8882], ["O", 0.118, 0.909, 0.3781], ["Ho", 0.3885, 0.8513, 0.0606], ["O", 0.3504, 0.4468, 0.559], ["O", 0.7167, 0.4686, 0.3843], ["O", 0.4276, 0.6722, 0.6263], ["O", 0.9167, 0.6676, 0.3853], ["Ta", 0.6591, 0.3176, 0.3191], ["Ho", 0.93, 0.5984, 0.0766], ["O", 0.7197, 0.3849, 0.904], ["O", 0.9089, 0.1339, 0.6367], ["O", 0.8934, 0.9258, 0.0046], ["O", 0.4027, 0.3993, 0.0277], ["O", 0.4743, 0.5177, 0.3576], ["Ta", 0.4289, 0.7846, 0.7741], ["O", 0.4154, 0.9377, 0.8785], ["Ho", 0.1053, 0.7439, 0.7754], ["Ho", 0.868, 0.5221, 0.5208], ["O", 0.1775, 0.5629, 0.6993], ["O", 0.0702, 0.146, 0.8589], ["O", 0.8056, 0.86, 0.5044], ["O", 0.0766, 0.0463, 0.125], ["O", 0.8989, 0.2642, 0.0763], ["O", 0.9944, 0.3851, 0.5981], ["O", 0.5125, 0.4592, 0.7517], ["O", 0.7446, 0.8941, 0.7841], ["Ho", 0.8064, 0.2812, 0.7314], ["Ho", 0.5786, 0.0576, 0.8089], ["O", 0.553, 0.1903, 0.9937], ["Ho", 0.1227, 0.7025, 0.3083], ["Ho", 0.3739, 0.3432, 0.8101], ["Ho", 0.677, 0.5561, 0.8057], ["O", 0.2811, 0.2053, 0.4407], ["Ho", 0.5542, 0.4896, 0.5506], ["O", 0.6728, 0.4022, 0.1526], ["O", 0.3516, 0.9666, 0.4559], ["O", 0.3836, 0.047, 0.1578], ["Ta", 0.0595, 0.876, 0.0576], ["O", 0.8055, 0.6438, 0.9288], ["O", 0.0562, 0.7055, 0.9695], ["Ta", 0.2087, 0.89, 0.522], ["O", 0.2052, 0.8261, 0.1494], ["O", 0.3184, 0.7405, 0.4329], ["O", 0.9693, 0.8704, 0.7035], ["O", 0.1926, 0.4238, 0.9015], ["O", 0.6823, 0.6748, 0.6189], ["O", 0.1962, 0.2873, 0.6998], ["Ho", 0.9269, 0.021, 0.8238], ["O", 0.5151, 0.9057, 0.6667], ["O", 0.5482, 0.3011, 0.4584], ["Ho", 0.7653, 0.0634, 0.5077], ["O", 0.5639, 0.7251, 0.8663], ["O", 0.7596, 0.691, 0.1644], ["Ta", 0.7256, 0.2661, 0.0239], ["O", 0.708, 0.1744, 0.1838], ["O", 0.1282, 0.7274, 0.5478], ["Ta", 0.8078, 0.7823, 0.3109], ["O", 0.6409, 0.7443, 0.3528]]}, "structure_after_r2scan": {"lattice_angstrom": [[10.804, 0.067, -0.094], [0.067, 10.899, -0.3], [-0.094, -0.3, 11.02]], "sites_fractional": [["O", 0.5724, 0.8735, 0.1221], ["Ho", 0.2312, 0.0646, 0.8014], ["O", 0.2846, 0.2023, 0.9543], ["O", 0.9918, 0.4297, 0.8583], ["Ta", 0.3929, 0.2282, 0.0965], ["O", 0.081, 0.4952, 0.1], ["O", 0.761, 0.1752, 0.8717], ["O", 0.4052, 0.1458, 0.7301], ["Ho", 0.1019, 0.3022, 0.0195], ["O", 0.9574, 0.7492, 0.1661], ["Ho", 0.2098, 0.0831, 0.2901], ["Ho", 0.082, 0.2104, 0.5352], ["Ho", 0.3276, 0.3832, 0.339], ["O", 0.7392, 0.1746, 0.3416], ["O", 0.9403, 0.6652, 0.6768], ["Ho", 0.56, 0.5666, 0.1861], ["O", 0.2308, 0.2541, 0.1823], ["Ho", 0.71, 0.8253, 0.9909], ["Ta", 0.8112, 0.788, 0.705], ["O", 0.7951, 0.9202, 0.285], ["O", 0.6403, 0.132, 0.6405], ["O", 0.1643, 0.0436, 0.6054], ["O", 0.2209, 0.5602, 0.3705], ["O", 0.118, 0.9279, 0.9094], ["Ho", 0.2435, 0.595, 0.0306], ["O", 0.4136, 0.6628, 0.1113], ["Ta", 0.2858, 0.622, 0.5321], ["Ta", 0.126, 0.4359, 0.7456], ["Ho", 0.4531, 0.1322, 0.5369], ["O", 0.2678, 0.8596, 0.6922], ["O", 0.5796, 0.9917, 0.4328], ["O", 0.7506, 0.4396, 0.669], ["O", 0.4948, 0.2284, 0.2522], ["Ho", 0.582, 0.0322, 0.2427], ["Ho", 0.5661, 0.8078, 0.5071], ["O", 0.0198, 0.15, 0.3556], ["Ho", 0.8963, 0.0875, 0.2094], ["O", 0.3019, 0.7282, 0.8868], ["O", 0.1191, 0.9052, 0.3751], ["Ho", 0.3849, 0.8548, 0.0614], ["O", 0.3564, 0.463, 0.5295], ["O", 0.7385, 0.4412, 0.4205], ["O", 0.4391, 0.6661, 0.638], ["O", 0.9069, 0.6646, 0.3794], ["Ta", 0.6413, 0.3234, 0.3371], ["Ho", 0.9189, 0.5715, 0.01], ["O", 0.7554, 0.4223, 0.9428], ["O", 0.9084, 0.1541, 0.6257], ["O", 0.8884, 0.9297, 0.0245], ["O", 0.3946, 0.4045, 0.114], ["O", 0.5128, 0.4732, 0.3433], ["Ta", 0.4259, 0.7935, 0.7796], ["O", 0.4174, 0.9467, 0.8879], ["Ho", 0.1086, 0.76, 0.7651], ["Ho", 0.8694, 0.5354, 0.5422], ["O", 0.1935, 0.5796, 0.6846], ["O", 0.0515, 0.1769, 0.8578], ["O", 0.7656, 0.8673, 0.5593], ["O", 0.0795, 0.0132, 0.1437], ["O", 0.9029, 0.2482, 0.0793], ["O", 0.0054, 0.3969, 0.6104], ["O", 0.5117, 0.4452, 0.7509], ["O", 0.734, 0.9181, 0.8192], ["Ho", 0.8557, 0.3013, 0.751], ["Ho", 0.5806, 0.0648, 0.8044], ["O", 0.5314, 0.2329, 0.9704], ["Ho", 0.0993, 0.7111, 0.315], ["Ho", 0.3919, 0.3238, 0.8263], ["Ho", 0.6653, 0.5506, 0.8196], ["O", 0.2665, 0.2273, 0.435], ["Ho", 0.5599, 0.4808, 0.5644], ["O", 0.6722, 0.375, 0.1676], ["O", 0.3377, 0.9953, 0.4297], ["O", 0.3803, 0.0491, 0.152], ["Ta", 0.0559, 0.8588, 0.0549], ["O", 0.8077, 0.6893, 0.8709], ["O", 0.0605, 0.6965, 0.9478], ["Ta", 0.2259, 0.9016, 0.5123], ["O", 0.1972, 0.7869, 0.1426], ["O", 0.3558, 0.7643, 0.4561], ["O", 0.9567, 0.8901, 0.7254], ["O", 0.233, 0.4418, 0.8925], ["O", 0.6904, 0.6614, 0.6285], ["O", 0.2137, 0.296, 0.6987], ["Ho", 0.9185, 0.0341, 0.8578], ["O", 0.5145, 0.9034, 0.6765], ["O", 0.5478, 0.2927, 0.4797], ["Ho", 0.7672, 0.0603, 0.5121], ["O", 0.557, 0.7265, 0.8763], ["O", 0.7441, 0.6577, 0.1217], ["Ta", 0.7311, 0.2648, 0.0298], ["O", 0.7055, 0.1135, 0.107], ["O", 0.1365, 0.7347, 0.5261], ["Ta", 0.7983, 0.747, 0.2739], ["O", 0.6437, 0.7054, 0.3371]]}, "run_times": ["r²SCAN and HSE06 on the channel's crystal in our DFT code (4 atoms): 11 s on 16 vCPUs (Intel Xeon).", "melt, quench and vibrations of the glass with PET-MAD, 6 runs (95 atoms): 1,827 to 1,907 s each on 4 vCPUs (AMD EPYC).", "r²SCAN relaxation of the glass in our DFT code, 6 runs (95 atoms): 103 to 598 s each on 16 vCPUs (AMD EPYC).", "levels of the glass in our DFT code, once with HSE06 and twice with dielectric-dependent PBE0, 6 runs (95 atoms): 207 to 459 s each on 16 vCPUs (AMD EPYC, Intel Xeon).", "melt and quench of the insulator on the channel with PET-MAD, 10 runs (278 atoms): 1,091 to 1,837 s each on 16 vCPUs (AMD EPYC, Intel Xeon).", "r²SCAN relaxation of the stack in our DFT code, 10 runs (368 atoms): 366 to 1,556 s each on 16 vCPUs (AMD EPYC, Intel Xeon)."]}